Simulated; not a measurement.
{"formula": "SrGeWO6", "space_group": "P312", "property": "effective masses", "method": {"name": "r²SCAN without spin–orbit coupling or phonons, as the bare bands' conductivity masses, averaged over each edge's carriers at 300 K", "program": "The DFT code and BoltzTraP2 26.3.1", "known_error": "We have no test on bands as narrow as its holes', whose masses depend strongly on the functional, and whose real carriers often hop as small polarons, while in our tests the electrons' masses of 12 semiconductors were 8% off HSE06's."}, "notes": ["A carrier's mass is the harmonic mean over directions.", "The distance to the next band is the least at one k-point, among the states within 0.1 eV of the edge.", "Spin–orbit coupling on its heavy atoms can change the masses markedly.", "Coordinates of k are in the reciprocal axes of the conventional cell.", "The remaining notes are on the crystal's structure and ground state.", "In a wide-gap oxide of Ti, V, Nb, Ta, Mo or W, the gap in r²SCAN is typically 0 to 15% below the measured edge of absorption, by our tests."], "values": {"electron_mass_mₑ": 0.88, "electron_masses_by_direction_mₑ": {"in the ab plane": 0.63, "along c": 4.0}, "electron_density_of_states_mass_mₑ": 1.1, "effective_density_of_conduction_states_at_300_K_per_cm3": 2.9e+19, "conduction_bottom_at": "Γ", "distance_to_the_next_conduction_band_eV": 1.3, "hole_mass_mₑ": 5.5, "hole_masses_by_direction_mₑ": {"in the ab plane": 7.3, "along c": 3.6}, "hole_density_of_states_mass_mₑ": 13, "effective_density_of_valence_states_at_300_K_per_cm3": 1.2e+21, "valence_top_at": "near k = (0.3, 0, 0)", "distance_to_the_next_valence_band_eV": 0.0}, "structure": {"cell": {"a": 5.102, "c": 5.355}, "sites": [["Sr", "1a", 0, 0, 0], ["Ge", "1d", "1/3", "2/3", 0.5], ["W", "1f", "2/3", "1/3", 0.5], ["O", "6l", 0.0035, 0.3885, 0.6994]], "relaxed_in": "r²SCAN", "starting_structure": "a calculated one from the Open Quantum Materials Database"}, "ground_state": {"method": "r²SCAN", "program": "dft", "energy_above_hull_meV_per_atom": 90, "magnetic_order": "none"}, "run_times": {"this_property": ["r²SCAN single point with band energies, 2 runs (9 atoms, 81 k-points): 15 s (bands at 65 k-points) and 23 s (bands at 117 k-points) on 4 vCPUs (AMD EPYC).", "r²SCAN single point with band energies, 3 runs (9 atoms, 81 k-points): from 11 s to 14 s (both of those: bands at 320 k-points) on 16 vCPUs (AMD EPYC), summing to 37 s.", "BoltzTraP2, band interpolation and Boltzmann transport (9 atoms, 7 bands, 425 irreducible k-points): 17 s on 4 vCPUs (AMD EPYC).", "Together these used 14 vCPU-minutes."]}}